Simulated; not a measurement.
{"formula": "Ta6PtAl", "space_group": "Pm-3", "property": "orbital make-up of the electronic states", "method": {"name": "r²SCAN, with Löwdin's projections of the states", "program": "our DFT code", "known_error": "In our tests on 61 crystals, our DFT code and VASP agreed within 0.05 eV on a centre and 1 point on a share nine times in ten, but another choice of orbitals often changes a share by 10 to 60% of itself, and typically moves a centre by 0.1 eV, or by 0.3 for an early metal's d and 0.7 for a metal's p."}, "notes": ["Our DFT code projects the states on free atoms' orbitals, made orthogonal by Löwdin's method, and our own script averages over energy, so counts and shares are approximate.", "A shell's centre is the mean energy of the middle 80% of its filled states, over all its element's atoms, and its marks are the means around their 10% and 90% points. Its count includes its share of the bonds, so a formally empty shell has one too.", "Energies are from the Fermi level, and states are counted down to −12 eV, or −17 for Ta 5d and Al 3p. A shell may have gaps between its marks, so its centre is a mean and needn't be a level. Weight in a distant band can pull a mark far out, and the centre too.", "Densities of states are of both spins, and are converged to about 5%, except beside narrow peaks and in dips. Those at the Fermi level are averaged over about 0.1 eV, so beside a steep edge they take in its tail.", "The rest of the states lies in shells that aren't named, such as most elements' outer s, or in no orbital, as between the atoms. Most metals' empty p shells aren't projected on, so their neighbours' counts and shares take in part of that weight.", "These states are calculated without spin–orbit coupling, which would split Pt 5d and Ta 5d."], "values": {"filled_shells": {"Ta 5d": {"electrons_per_atom": 4.0, "centre_eV": -2.36, "lower_mark_eV": -5.2, "upper_mark_eV": -0.6}, "Pt 5d": {"electrons_per_atom": 8.6, "centre_eV": -4.68, "lower_mark_eV": -5.6, "upper_mark_eV": -2.6}, "Al 3p": {"electrons_per_atom": 2.4, "centre_eV": -3.27, "lower_mark_eV": -6.0, "upper_mark_eV": -1.2}}, "states_at_the_fermi_level_per_eV_per_atom": 1.06, "mean_states_per_eV_per_atom_in_ranges_from_the_fermi_level": {"−1.5 to 0 eV": 0.74, "−0.3 to 0 eV": 0.81, "0 to 0.3 eV": 1.36, "0 to 1.5 eV": 0.66}, "shares_at_the_fermi_level_percent": {"Ta 5d": 79, "Pt 5d": 5, "Al 3p": 3, "the rest": 13}, "states_at_the_fermi_level_per_eV_per_atom_of_its_element": {"Ta 5d": 1.12, "Pt 5d": 0.41, "Al 3p": 0.21}}, "structure": {"cell": {"a": 5.168}, "sites": [["Ta", "6f", 0.2491, 0, 0.5], ["Pt", "1a", 0, 0, 0], ["Al", "1b", 0.5, 0.5, 0.5]], "relaxed_in": "r²SCAN", "starting_structure": "a calculated one, made by putting other elements into a structure from the Materials Project or the Crystallography Open Database and relaxing it with the learned potential PET-OMat"}, "ground_state": {"method": "r²SCAN", "program": "our DFT code", "energy_above_hull_meV_per_atom": 35, "magnetic_order": "none"}, "notes_on_the_results": {"notes": ["Within 1.5 eV of the Fermi level the density of states, per eV and atom and averaged over about 0.1 eV, is highest (1.50) at +0.20 eV. It stays above half of that from −0.18 to +0.53 eV. Within 1.5 eV of the Fermi level it is lowest (0.32) at +0.80 eV."]}, "run_times": {"this_property": ["Our DFT code, r²SCAN single point with density of states (8 atoms, 7×7×7 k-mesh, 13×13×13 k-mesh for the density of states): 26 s on 4 vCPUs (AMD EPYC)."]}}